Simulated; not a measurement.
{"formula": "Sc6Si2Se3S", "space_group": "C2/m", "property": "relaxed structure and formation energy", "method": {"name": "r²SCAN", "program": "dft", "known_error": "On compounds other than oxides and halides in our tests, it missed measured formation enthalpies by 0.06 eV per atom and volumes by 1.6% on average. Its competing phases and elements may have used any of our builds. Put on one zero, their energies agreed within 0.13 meV per atom in nine of ten, but about one magnetic run in fifty ended in another state."}, "notes": ["A learned potential took the relaxation's first steps, and DFT finished it. No distortion of lower symmetry was looked for, except any that an order of spins or orbitals brings, so the crystal may be unstable against one.", "The hull is built from a list of measured and predicted phases of these elements, in the same method. Most of those were relaxed by a learned potential and then loosely by DFT, which in a few left the potential's cell as it was.", "In our tests the cohesive energies of 22 transition metals missed by 0.4 eV per atom on average, and a compound carries its elements' errors in proportion.", "The states at the Fermi level are averaged over about 0.1 eV.", "A label such as Sc1 counts that element's sites, in the structure's order.", "The formation energy is relative to hcp Sc (ferromagnetic in r²SCAN, unlike the real metal; the moments lower that metal by about 40 meV per Sc atom), diamond Si, trigonal Se and orthorhombic S₈.", "Our list of phases has no other structure of this formula, so none was compared."], "structure": {"cell": {"a": 16.817, "b": 3.819, "c": 7.739, "beta": 104.11}, "sites": [["Sc", "4i", 0.1639, 0, 0.5959], ["Sc", "4i", 0.1688, 0, 0.0761], ["Sc", "4i", 0.4929, 0, 0.257], ["Si", "4i", 0.333, 0, 0.1664], ["Se", "2a", 0, 0, 0], ["Se", "4i", 0.3358, 0, 0.6639], ["S", "2c", 0, 0, 0.5]], "relaxed_in": "r²SCAN", "before_relaxation": {"source": "a calculated one from the Alexandria database", "space_group": "C2/m", "cell": {"a": 16.835, "b": 3.822, "c": 7.754, "beta": 104.21}, "sites": [["Sc", "4i", 0.1634, 0, 0.5955], ["Sc", "4i", 0.1685, 0, 0.0763], ["Sc", "4i", 0.4933, 0, 0.2586], ["Si", "4i", 0.3327, 0, 0.1659], ["Se", "2a", 0, 0, 0], ["Se", "4i", 0.3354, 0, 0.6639], ["S", "2c", 0, 0, 0.5]]}}, "values": {"formation_energy_eV_per_atom": -1.571, "energy_above_hull_meV_per_atom": 19, "cohesive_energy_eV_per_atom": 5.24, "band_gap_eV": 0.0, "states_at_fermi_level_per_eV_per_atom": 0.33, "unenhanced_sommerfeld_coefficient_mJ_per_K2_per_mol_of_atoms": 0.78, "density_g_per_cm3": 4.1, "volume_Å3_per_atom": 20.09, "magnetic_order": "none", "dimensions_of_bonding": 3, "is_polar": false, "nearest_neighbours_Å": {"Sc–Si": 2.61, "Sc–S": 2.66, "Sc–Se": 2.75}, "neighbours": {"Sc1": "2 Si at 2.64 Å, 1 S at 2.67 Å, 3 Se (2 at 2.77 and 1 at 2.81 Å) and 3 Sc (2 at 3.65 and 1 at 3.70 Å)", "Sc2": "3 Si (2 at 2.67 and 1 at 2.68 Å) and 3 Se (1 at 2.75 and 2 at 2.79 Å)", "Sc3": "1 Si at 2.61 Å, 2 S at 2.66 Å, 3 Se (2 at 2.78 and 1 at 2.80 Å) and 9 Sc at 3.65 to 3.89 Å", "Si": "6 Sc at 2.61 to 2.68 Å [octahedron]", "Se1 and Se2": "6 Sc at 2.75 to 2.81 Å [SeSc₆ octahedron, angles 86 to 94°]", "S": "6 Sc (4 at 2.66 and 2 at 2.67 Å) [SSc₆ octahedron, angles 86 to 94°]"}, "shortest_distances_of_other_pairs_Å": {"Si–Si": 3.82}, "lowest_mixture_of_other_formulas": [{"formula": "Sc3SiSe2", "space_group": "C2/c", "share_of_atoms": 0.5, "formation_energy_eV_per_atom": -1.545, "structure_is_from": "Alexandria"}, {"formula": "Sc2SeS", "space_group": "P6_3/mmc", "share_of_atoms": 0.333, "formation_energy_eV_per_atom": -2.017, "structure_is_by_analogy": true}, {"formula": "ScSi", "space_group": "Cmcm", "share_of_atoms": 0.167, "formation_energy_eV_per_atom": -0.87, "structure_is_from": "the Materials Project"}], "energy_above_that_mixture_meV_per_atom": 19}, "notes_on_the_results": {"notes": ["Through its 3 Se and 1 S, Sc1 shares edges with 5 Sc, and corners with 10 Sc (Sc–S/Se–Sc 86 to 180°). Through its 3 Se, Sc2 shares edges with 3 Sc, and corners with 9 Sc (Sc–Se–Sc 86 to 180°). Through its 3 Se and 2 S, Sc3 shares edges with 8 Sc, and corners with 9 Sc (Sc–S/Se–Sc 86 to 180°). That count leaves out Si.", "No lower state came from starting with parallel or opposed spins."]}, "run_times": {"relaxation_and_ground_state": ["The learned potential PET-MAD, first guess at the structure, which DFT may not use (12 atoms): 9 s on 4 vCPUs (AMD EPYC).", "r²SCAN single point, 4 runs (12 atoms): from 8 s (135 k-points, light settings) to 18 s (192 k-points, light settings) on 4 vCPUs (AMD EPYC), summing to 50 s.", "r²SCAN single point, 9 runs: from 7 s (12 atoms, 135 k-points, spin-polarised, light settings) to 45 s (24 atoms, 96 k-points, spin-polarised, light settings) on 16 vCPUs (AMD EPYC), summing to 3.0 min.", "r²SCAN relaxation (12 atoms, 160 k-points, 5 steps): 13 s on 16 vCPUs (AMD EPYC).", "r²SCAN single point with band energies (12 atoms, 200 k-points, bands at 282 k-points): 15 s on 16 vCPUs (AMD EPYC).", "Together these used 60 vCPU-minutes."]}}